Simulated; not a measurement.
{"formula": "Sr3Ir4Ga2", "space_group": "C2/m", "property": "plasma frequency and Fermi velocity", "method": {"name": "r²SCAN", "program": "The DFT code and BoltzTraP2 26.3.1", "known_error": "In our tests on 28 metals, its plasma frequencies missed the measured ones by 13% in the median and were mostly too high, most of all in the magnets Fe and FeSn, at 1.7 and 2.6 times the measured."}, "notes": ["BoltzTraP2 interpolated the bands from 2023 irreducible k-points. The sums over the Fermi surface are at 300 K, without spin–orbit coupling. The plasma frequency is Drude's, unscreened. All electrons are taken to have one mean free path λ, which isn't calculated. Correlations that make electrons heavier are left out."], "values": {"plasma_frequency_eV": 2.24, "rms_fermi_velocity_1e5_m_per_s": 3.51, "resistivity_times_mean_free_path_1e-16_ohm_m2": 39.2, "lowest_plasma_frequency_eV": 1.3, "highest_plasma_frequency_eV": 2.78, "resistivity_times_mean_free_path_along_best_axis_1e-16_ohm_m2": 26.1, "resistivity_times_mean_free_path_along_worst_axis_1e-16_ohm_m2": 108}, "structure": {"cell": {"a": 11.288, "b": 4.283, "c": 8.642, "beta": 101.94}, "sites": [["Sr", "2a", 0, 0, 0], ["Sr", "4i", 0.3685, 0, 0.627], ["Ir", "4i", 0.0779, 0, 0.6279], ["Ir", "4i", 0.2455, 0, 0.9262], ["Ga", "4i", 0.3386, 0, 0.2328]], "relaxed_in": "r²SCAN", "starting_structure": "a calculated one from the Alexandria database"}, "ground_state": {"method": "r²SCAN", "program": "dft", "energy_above_hull_meV_per_atom": 58, "magnetic_order": "none"}, "notes_on_the_results": {"notes": ["The plasma frequency is 2.78 eV along b, 2.39 at 3° from [101] and 1.30 at 12° from [10−1], with a root mean square of 2.24. On their own k-mesh, these sums have 0.36 states per eV and atom at the Fermi level.", "The resistivity times λ is 26.1 × 10⁻¹⁶ Ω m² along b, 34.7 at 2° from [101] and 108 at 17° from [10−1], with a harmonic mean of 39.2."]}, "run_times": {"this_property": ["r²SCAN single point with band energies, 8 runs (9 atoms, 225 k-points): from 11 s (bands at 112 k-points) to 36 s (bands at 1,012 k-points) on 16 vCPUs (AMD EPYC), summing to 3.0 min.", "BoltzTraP2, band interpolation and Boltzmann transport, 4 runs (9 atoms, 5 bands): from 2 s (112 irreducible k-points) to 16 s (2,023 irreducible k-points) on 4 vCPUs (AMD EPYC), summing to 25 s.", "Together these used 50 vCPU-minutes."]}}